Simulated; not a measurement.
{"formula": "BiAsTeSe2", "space_group": "R3m", "property": "dielectric response", "method": {"name": "r²SCAN perturbation theory for the field, and r²SCAN+rVV10 finite displacements for the vibrations, at 0 K", "program": "dft", "known_error": "In our tests of r²SCAN on salts of Pb or Bi, without spin–orbit coupling, the static permittivity was typically 17% from the measured one and up to 68% (12 crystals), and the electronic permittivity was typically 26% too low where it was over 10 (6 crystals)."}, "notes": ["r²SCAN can greatly overstate the polar distortion of a salt of Pb or Bi, and the frequencies and the static permittivity may then be well off.", "The indices and the reflectance, at normal incidence, hold well below the gap and above the vibrations, and the polarisability is by Clausius and Mossotti's relation. A single permittivity is a mean over directions, and the single index and the reflectance follow from the mean electronic permittivity. The principal indices are listed lowest first, and the birefringence is their spread.", "Tensors have x along a and y in the plane of a and b, and a Born tensor is that of the atom at its site's listed position, with a row for each direction of the field. An element's sites are numbered in the structure's order.", "The listed frequencies are harmonic, at Γ and transverse, with each degenerate set given once. Stability away from Γ wasn't calculated.", "The static permittivity is for a cell that keeps its shape, so it leaves out any part from a piezoelectric strain.", "The remaining notes are on the crystal's structure and ground state.", "The ground state's two gaps alone don't show whether spin–orbit coupling has inverted the bands.", "Without spin–orbit coupling, the gap in r²SCAN+rVV10 of a compound of Pb, Bi or Po can be far wider than the real one, as it is in PbTe and Bi₂Te₃.", "With spin–orbit coupling a gap in r²SCAN+rVV10 is usually too narrow, unless the bands are inverted, so it needn't be nearer the real one than the gap without."], "caution": "Some of these results are doubtful; see the notes after them.", "values": {"static_permittivity": 118, "electronic_permittivity": 23.3, "ionic_permittivity": 94.8, "refractive_index": 4.83, "principal_refractive_indices": [3.975, 5.2, 5.2], "birefringence": 1.225, "reflectance_below_the_gap": 0.431, "electronic_polarisability_Å3_per_formula_unit": 29.2, "static_permittivity_tensor": [[167, 0, 0], [0, 167, 0], [0, 0, 21.0]], "electronic_permittivity_tensor": [[27.0, 0, 0], [0, 27.0, 0], [0, 0, 15.8]], "born_charges_e": [{"site": "Bi", "mean": 5.7, "tensor": [[6.97, 0, 0], [0, 6.97, 0], [0, 0, 3.15]]}, {"site": "As", "mean": 5.54, "tensor": [[7.25, 0, 0], [0, 7.25, 0], [0, 0, 2.11]]}, {"site": "Te", "mean": -2.13, "tensor": [[-3.39, 0, 0], [0, -3.39, 0], [0, 0, 0.38]]}, {"site": "Se1", "mean": -3.83, "tensor": [[-4.74, 0, 0], [0, -4.74, 0], [0, 0, -2.01]]}, {"site": "Se2", "mean": -5.28, "tensor": [[-6.09, 0, 0], [0, -6.09, 0], [0, 0, -3.64]]}], "infrared_active_frequencies_cm-1": [43, 70, 77, 133, 137, 146, 176, 210], "permittivity_that_each_adds": [13.8, 78.9, 0.26, 0.25, 0.05, 0.99, 0.45, 0.05], "other_optical_frequencies_cm-1": [], "highest_polar_longitudinal_frequency_cm-1": 212}, "structure": {"cell": {"a": 4.049, "c": 29.335}, "sites": [["Bi", "3a", 0, 0, 0], ["As", "3a", 0, 0, 0.21], ["Te", "3a", 0, 0, 0.8235], ["Se", "3a", 0, 0, 0.3888], ["Se", "3a", 0, 0, 0.601]], "relaxed_in": "r²SCAN+rVV10", "starting_structure": "a calculated one, made by putting other elements into a structure from the Materials Project or the Crystallography Open Database and relaxing it with the learned potential PET-OMat"}, "ground_state": {"method": "r²SCAN+rVV10", "program": "dft", "energy_above_hull_meV_per_atom": 10, "magnetic_order": "none"}, "notes_on_the_results": {"notes": ["The least direct gap is only 0.47 eV in r²SCAN+rVV10, whose gaps are usually too narrow, and spin–orbit coupling is left out, so the electronic permittivity and the figures that follow from it may be far off.", "Of the 94.8 that the ions add to the mean permittivity, 78.9 comes from the vibration at 70 cm⁻¹ (kinetic energy 45% Se, 28% Bi and 19% As) and 13.8 from that at 43 cm⁻¹ (37% As, 27% Bi, 25% Te and 11% Se). The polar vibrations' mean frequency, weighted by what each adds and taken over inverse squares, is 64 cm⁻¹.", "The lowest optical vibration's kinetic energy is 37% As, 27% Bi, 25% Te and 11% Se, and the highest one's 64% As and 25% Te.", "Spin–orbit coupling more than halves the gap in r²SCAN+rVV10, so these values, which leave it out, may be far off."]}, "run_times": {"this_property": ["r²SCAN+rVV10 finite-difference Γ-point phonons with their ground state (5 atoms, 338 k-points): 66 s on 16 vCPUs (AMD EPYC).", "r²SCAN DFPT permittivity and Born charges with their ground state (5 atoms, 338 k-points, further k-points of its own for the field's response): 35 s on 16 vCPUs (AMD EPYC).", "Together these used 27 vCPU-minutes."]}}